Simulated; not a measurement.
{"material": "amorphous SiO₂/largely crystalline HfO₂ with an oxide layer of 75% Y and 25% Sr", "family": "dipole layers between amorphous silica and largely crystalline hafnia", "design": {"dopant": "Sr", "codopant": "Y", "share": 75}, "added_cations_1e14_per_cm2": {"Sr": 1.81, "Y": 5.44}, "method": "Learned potentials made this structure. NEP89 quenched the two films, and PET-MAD relaxed them, and then, with every mass set to 25 u, melted the middle of the stack at 5000 K, held it at 3200 K for 4.5 ps, cooled it to 1400 K in 9 ps and then to 100 K, and relaxed it. r²SCAN at 500 eV (PAW, Γ point, dipole correction) then relaxed it for up to 12 steps, towards 0.12 eV/Å. Atoms tagged 0 stayed where the potentials put them, and those tagged 2 moved as one body. The undoped stacks' and crystalline oxides' values were calculated beforehand in the DFT code, with the same PAW files. A threshold shift is the vacuum step of a blank, which is the same stack with a layer of HfO₂, less this stack's.", "check_against_measurements": "This method missed its check: for six elements, differences between mean shifts were 0.32 V off, where 0.25 was allowed and predicting no change gives 0.44. That supports a large change's direction, and not its size. The other quantities are unchecked. Measured with Sr alone, in other stacks: the most negative of five caps of unknown dose (Kirsch et al., Applied Physics Letters, 2008), whose shifts were 0.25 to 0.6 V in size (Sivasubramani et al., VLSI Symposium 2007). Measured with Y alone, in other stacks: −0.14 V for 0.1 nm of its oxide, and −0.22 V for 0.7 nm (Zheng et al., IEEE Transactions on Electron Devices, 2022).", "limits": "There is no silicon channel, gate metal or fixed charge, and the layer was put at the interface by hand. The potentials have no explicit long-range electrostatics. PET-MAD's energies favour large dipoles more than r²SCAN's do, so it probably exaggerates differences between layers. The slab's free faces can set its gap. The melt's height is fixed by an assumed volume for each oxide, which the added thickness mostly repeats.", "note": "This is one small glass. Its step scatters from glass to glass by 0.6 to 1.2 V, depending on the layer, so only the mean of many is a prediction. A state's shares are as the DFT code divides it among the atoms, and another division would give other shares.", "zero_of_the_shifts": "The blank only adds HfO₂ to HfO₂, which should shift nothing, yet its vacuum step lies 0.26 ± 0.05 V from that of the stack with no layer, for an unknown cause. So the zero of these shifts is unsure by about that much, and those from the blank were mostly more negative than the measured ones.", "threshold_shift_of_all_cells_V": {"mean": -0.587, "standard_error": 0.08, "cells": 128, "mean_from_the_stack_with_no_layer": -0.322}, "r2SCAN": {"vacuum_step_hafnia_less_silica_eV": -1.549, "slab_gap_eV": 4.356, "highest_filled_state_shares": {"O": 0.95, "Si": 0.01, "Hf": 0.03, "Y": 0.01, "Sr": 0.0}, "lowest_empty_state_shares": {"O": 0.39, "Si": 0.0, "Hf": 0.6, "Y": 0.0, "Sr": 0.0}, "threshold_shift_V": -0.374, "largest_force_left_eV_per_angstrom": 0.047, "dopants": {"Sr": {"effective_coordination_number": 5.69, "oxygen_bond_angstrom": 2.577, "share_of_its_oxygens_on_Si": 0.85, "share_of_its_oxygens_on_Hf": 0.23}, "Y": {"effective_coordination_number": 5.2, "oxygen_bond_angstrom": 2.259, "share_of_its_oxygens_on_Si": 0.58, "share_of_its_oxygens_on_Hf": 0.42}}, "Si_O_Si_bridges": 39, "oxygens_on_one_Si": 18, "O_O_bonds": 0}, "structure_from_the_learned_potentials": {"cell_angstrom": [10.5, 10.5, 29.0], "elements": "O O O O O Si O Si O O O O Si O Si O Si O Si O O O O Si O Si Si Si O Si O O O Si O Si Si O Si Si O O Si O O Si O Si O O O O O O O Si Si O O O O Si O O O O O O Si O O Si O O O O Hf O Hf Hf Hf Hf O O O O O O O Hf O O O O O O Hf O Hf Hf O O O O O O Hf O O O O Hf O Hf O O O Hf O Hf O O O O Hf O O O O O Hf Hf Hf O O Hf Hf O O Hf O Hf Hf Hf Y Y Y O O O Sr O O Sr O O O O Y O Y O Y", "tags": "1110100010101001100111111110100100011111110100100011001110100000010000101121112222212122212111212212111121221121212122222211221222121111121121121111111111111111111", "positions_angstrom": [[4.672, 1.01, 10.692], [2.605, 7.428, 9.596], [6.92, 8.011, 11.631], [7.817, 4.798, 7.924], [3.932, 3.001, 17.954], [1.522, 1.25, 6.174], [5.402, 3.393, 7.667], [4.64, 0.647, 6.305], [3.992, 7.131, 14.35], [2.52, 8.545, 5.354], [3.332, 6.462, 11.874], [1.077, 5.396, 6.654], [4.727, 0.03, 9.371], [9.558, 6.74, 7.886], [8.636, 4.002, 6.768], [0.718, 2.718, 9.773], [2.979, 6.02, 10.366], [3.071, 0.876, 6.06], [10.462, 2.067, 8.527], [5.688, 9.224, 9.702], [0.243, 3.805, 12.103], [7.415, 6.895, 9.329], [5.365, 7.366, 16.584], [0.804, 8.589, 15.788], [5.621, 1.998, 15.763], [8.534, 0.435, 13.076], [5.246, 6.539, 15.19], [1.106, 8.886, 6.071], [7.259, 1.109, 13.898], [4.436, 5.568, 5.672], [0.708, 10.421, 5.611], [1.736, 4.975, 10.462], [4.964, 9.688, 5.671], [10.241, 6.297, 6.466], [1.336, 2.779, 5.568], [9.167, 10.482, 10.298], [5.663, 1.122, 14.363], [9.339, 1.072, 9.105], [3.687, 1.382, 11.992], [1.405, 3.477, 10.981], [10.398, 6.439, 12.401], [8.385, 4.951, 12.769], [2.011, 4.146, 6.2], [4.074, 4.967, 9.649], [1.316, 8.785, 7.698], [4.153, 4.334, 8.152], [4.762, 1.853, 13.168], [5.995, 3.208, 6.143], [0.04, 7.7, 5.688], [4.352, 5.691, 7.293], [8.206, 0.613, 11.489], [8.87, 9.372, 13.428], [7.597, 3.036, 6.037], [9.241, 5.176, 5.799], [3.146, 10.062, 9.407], [9.696, 5.08, 11.828], [7.085, 8.321, 10.045], [9.753, 3.099, 7.509], [0.046, 9.956, 10.911], [5.626, 4.54, 5.278], [3.855, 8.33, 7.592], [4.02, 8.399, 5.963], [4.667, 7.1, 5.226], [5.421, 1.825, 5.539], [1.115, 1.322, 7.719], [8.307, 9.28, 9.637], [2.792, 3.655, 7.554], [5.012, 0.698, 7.889], [2.661, 8.774, 8.615], [3.067, 4.83, 5.158], [2.837, 0.104, 12.558], [8.626, 5.834, 8.854], [0.566, 0.463, 18.116], [4.04, 0.331, 17.996], [2.261, 2.127, 23.84], [7.39, 0.71, 18.053], [4.185, 9.728, 19.702], [9.2, 3.342, 19.612], [7.511, 8.525, 23.413], [2.259, 5.938, 22.318], [0.51, 8.526, 23.416], [0.511, 3.274, 23.415], [7.511, 7.052, 22.025], [9.302, 5.81, 20.169], [0.51, 9.776, 21.831], [2.23, 3.875, 14.453], [0.511, 1.803, 22.026], [5.762, 7.38, 23.839], [0.511, 4.526, 21.833], [5.577, 6.941, 18.492], [9.258, 9.819, 23.787], [1.046, 10.161, 15.248], [2.272, 5.627, 20.077], [4.05, 5.512, 18.161], [9.26, 2.127, 23.839], [9.486, 2.732, 15.782], [4.011, 8.525, 23.417], [7.51, 1.802, 22.025], [5.872, 2.062, 17.947], [5.76, 5.938, 22.317], [5.013, 4.901, 15.445], [7.314, 3.41, 17.668], [6.07, 8.665, 19.384], [7.561, 6.167, 18.254], [2.26, 7.378, 23.842], [9.266, 0.553, 20.223], [5.76, 0.689, 22.315], [9.26, 7.378, 23.841], [5.706, 0.556, 20.19], [3.712, 7.947, 18.974], [4.008, 4.524, 21.834], [0.341, 9.764, 19.685], [7.51, 9.776, 21.83], [2.266, 6.724, 18.087], [4.008, 9.775, 21.832], [10.006, 1.1, 13.346], [2.258, 9.82, 23.79], [2.26, 0.69, 22.316], [0.511, 7.053, 22.026], [9.26, 0.69, 22.314], [5.76, 2.129, 23.84], [5.76, 4.57, 23.792], [2.333, 3.025, 20.003], [0.862, 7.96, 19.088], [7.51, 3.274, 23.416], [4.011, 1.802, 22.027], [5.732, 5.708, 20.182], [4.01, 7.051, 22.029], [7.508, 4.525, 21.832], [2.257, 4.569, 23.792], [7.538, 4.493, 19.578], [9.261, 5.939, 22.317], [7.509, 10.07, 19.708], [2.326, 5.696, 16.271], [5.827, 3.208, 19.687], [3.34, 4.026, 16.131], [4.002, 4.236, 19.749], [9.26, 4.568, 23.789], [2.298, 0.19, 20.066], [2.226, 1.714, 18.398], [5.761, 9.82, 23.789], [0.548, 4.31, 19.676], [9.497, 7.033, 18.384], [4.011, 3.274, 23.417], [2.1, 6.036, 13.772], [3.301, 10.208, 15.983], [9.308, 2.055, 17.809], [0.988, 7.859, 14.33], [5.006, 10.166, 14.586], [6.675, 6.63, 14.429], [4.67, 8.523, 12.5], [10.02, 8.0, 16.588], [0.814, 3.079, 18.029], [7.454, 3.888, 14.952], [2.161, 8.398, 16.717], [0.442, 5.647, 18.14], [8.962, 8.733, 19.284], [2.49, 1.814, 16.237], [0.718, 9.696, 12.893], [2.645, 2.609, 11.606], [8.28, 7.242, 13.157], [9.308, 5.2, 10.199], [0.737, 2.199, 14.807]]}, "structure_after_r2SCAN": {"cell_angstrom": [10.5, 10.5, 29.0], "elements": "O O O O O Si O Si O O O O Si O Si O Si O Si O O O O Si O Si Si Si O Si O O O Si O Si Si O Si Si O O Si O O Si O Si O O O O O O O Si Si O O O O Si O O O O O O Si O O Si O O O O Hf O Hf Hf Hf Hf O O O O O O O Hf O O O O O O Hf O Hf Hf O O O O O O Hf O O O O Hf O Hf O O O Hf O Hf O O O O Hf O O O O O Hf Hf Hf O O Hf Hf O O Hf O Hf Hf Hf Y Y Y O O O Sr O O Sr O O O O Y O Y O Y", "tags": "1110100010101001100111111110100100011111110100100011001110100000010000101121112222212122212111212212111121221121212122222211221222121111121121121111111111111111111", "positions_angstrom": [[4.722, 1.079, 10.609], [2.576, 7.424, 9.532], [7.085, 8.163, 11.547], [7.817, 4.798, 7.924], [4.003, 3.518, 17.624], [1.522, 1.25, 6.174], [5.402, 3.393, 7.667], [4.64, 0.647, 6.305], [4.068, 7.515, 14.089], [2.52, 8.545, 5.354], [3.438, 6.566, 11.749], [1.077, 5.396, 6.654], [4.728, 0.036, 9.346], [9.558, 6.74, 7.886], [8.636, 4.002, 6.768], [0.667, 2.718, 9.8], [3.017, 6.053, 10.3], [3.071, 0.876, 6.06], [10.462, 2.067, 8.527], [5.647, 9.207, 9.694], [0.291, 3.925, 12.074], [7.396, 6.876, 9.309], [5.46, 7.846, 16.235], [0.81, 9.102, 15.435], [5.706, 2.369, 15.514], [8.564, 0.681, 12.847], [5.312, 6.912, 14.919], [1.106, 8.886, 6.071], [7.351, 1.454, 13.655], [4.436, 5.568, 5.672], [0.708, 10.421, 5.611], [1.734, 5.049, 10.351], [4.964, 9.688, 5.671], [10.241, 6.297, 6.466], [1.336, 2.779, 5.568], [9.074, 10.471, 10.103], [5.784, 1.452, 14.159], [9.278, 1.101, 8.975], [3.776, 1.584, 11.882], [1.407, 3.578, 10.91], [10.527, 6.577, 12.27], [8.476, 5.19, 12.725], [2.011, 4.146, 6.2], [4.099, 4.96, 9.643], [1.316, 8.785, 7.698], [4.153, 4.334, 8.152], [4.84, 2.169, 12.984], [5.995, 3.208, 6.143], [0.04, 7.7, 5.688], [4.352, 5.691, 7.293], [8.117, 0.62, 11.277], [8.933, 9.677, 13.34], [7.597, 3.036, 6.037], [9.241, 5.176, 5.799], [3.15, 10.056, 9.428], [9.768, 5.226, 11.778], [7.098, 8.339, 9.945], [9.753, 3.099, 7.509], [-0.048, 9.919, 10.691], [5.626, 4.54, 5.278], [3.855, 8.33, 7.592], [4.02, 8.399, 5.963], [4.667, 7.1, 5.226], [5.421, 1.825, 5.539], [1.115, 1.322, 7.719], [8.227, 9.314, 9.358], [2.792, 3.655, 7.554], [5.012, 0.698, 7.889], [2.661, 8.774, 8.615], [3.067, 4.83, 5.158], [2.938, 0.332, 12.5], [8.626, 5.834, 8.854], [0.641, 1.005, 17.722], [4.075, 0.862, 17.604], [2.34, 2.772, 23.43], [7.489, 1.233, 17.657], [4.255, 10.299, 19.304], [9.28, 3.946, 19.24], [7.59, 9.17, 23.004], [2.338, 6.584, 21.908], [0.589, 9.171, 23.006], [0.59, 3.92, 23.006], [7.59, 7.697, 21.616], [9.376, 6.416, 19.786], [0.589, 10.422, 21.421], [2.266, 4.302, 14.114], [0.59, 2.449, 21.616], [5.84, 8.025, 23.43], [0.59, 5.172, 21.423], [5.636, 7.526, 18.14], [9.337, 10.464, 23.377], [1.045, 10.66, 14.905], [2.332, 6.236, 19.686], [4.114, 6.087, 17.814], [9.338, 2.772, 23.429], [9.538, 3.173, 15.426], [4.09, 9.17, 23.007], [7.588, 2.447, 21.615], [5.924, 2.539, 17.706], [5.839, 6.584, 21.908], [5.03, 5.293, 15.197], [7.368, 3.911, 17.353], [6.122, 9.262, 19.023], [7.623, 6.726, 17.878], [2.339, 8.023, 23.432], [9.342, 1.164, 19.802], [5.838, 1.334, 21.905], [9.339, 8.023, 23.431], [5.778, 1.204, 19.717], [3.77, 8.538, 18.57], [4.087, 5.17, 21.424], [0.409, 10.334, 19.295], [7.589, 10.421, 21.42], [2.326, 7.276, 17.71], [4.087, 10.42, 21.422], [10.019, 1.417, 12.939], [2.337, 10.465, 23.38], [2.338, 1.335, 21.906], [0.59, 7.698, 21.617], [9.339, 1.335, 21.904], [5.839, 2.774, 23.43], [5.838, 5.216, 23.382], [2.39, 3.618, 19.64], [0.922, 8.532, 18.7], [7.589, 3.919, 23.006], [4.089, 2.448, 21.617], [5.811, 6.31, 19.802], [4.089, 7.696, 21.62], [7.587, 5.171, 21.423], [2.336, 5.215, 23.383], [7.598, 5.068, 19.184], [9.339, 6.584, 21.907], [7.597, 10.633, 19.308], [2.356, 6.156, 15.931], [5.888, 3.814, 19.362], [3.322, 4.447, 15.799], [4.066, 4.816, 19.372], [9.339, 5.213, 23.379], [2.368, 0.792, 19.683], [2.281, 2.265, 18.041], [5.84, 10.465, 23.379], [0.618, 4.894, 19.288], [9.545, 7.595, 18.021], [4.089, 3.919, 23.007], [2.121, 6.443, 13.554], [3.32, 10.724, 15.589], [9.376, 2.588, 17.477], [0.985, 8.316, 14.003], [5.144, 10.494, 14.372], [6.77, 6.911, 14.211], [4.81, 8.784, 12.29], [10.017, 8.526, 16.214], [0.894, 3.648, 17.65], [7.42, 4.276, 14.736], [2.187, 8.903, 16.322], [0.494, 6.218, 17.748], [9.04, 9.312, 18.913], [2.522, 2.32, 15.875], [0.791, 10.071, 12.611], [2.688, 2.745, 11.475], [8.474, 7.53, 13.095], [9.354, 5.229, 10.168], [0.723, 2.642, 14.38]]}, "run_times": ["melt and quench of 2 cells with the learned potential PET-MAD, 64 runs (163 atoms): 2,223 to 6,086 s each on 4 vCPUs (AMD EPYC, Intel Xeon).", "r²SCAN relaxation, 128 runs (163 atoms): 107 to 1,267 s each on 16 vCPUs (AMD EPYC, Intel Xeon).", "HSE06 single point, 4 runs (163 atoms): 440 to 743 s each on 16 vCPUs (AMD EPYC)."]}